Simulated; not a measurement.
{"formula": "CaThN2", "space_group": "I4_1/amd", "property": "band gap", "method": {"name": "HSE06, without phonons or spin–orbit coupling, but for the values that name the coupling", "program": "dft", "known_error": "In our tests on 150 semiconductors to which it gave 1 to 4 eV, HSE06 missed the measured gap by 0.3 eV on average, and was up to about 1 eV too narrow in ionic ones."}, "notes": ["HSE06's band edges were sought on its k-mesh, at points where the ground state's bands lie at or near their edges, and where its own levels pointed to a narrower gap. So a place that symmetry doesn't fix is usually taken from those bands, and is only rough.", "The change that spin–orbit coupling makes to the gap is from HSE06 made self-consistent with it.", "In our tests on 16 gaps under 4 eV, HSE06 with the coupling was 0.2 eV narrower than measured on average, and it can be 1 eV narrower in an ionic crystal.", "Coordinates of k are in the reciprocal axes of the conventional cell."], "values": {"band_gap_eV": 1.9, "gap_type": "indirect, but nearly direct", "valence_top_at": "near k = (0, 0, 0.55)", "conduction_bottom_at": "Γ", "least_direct_gap_eV": 1.93, "least_direct_gap_at": "Γ", "band_gap_with_spin_orbit_eV": 1.55, "gap_type_with_spin_orbit": "indirect", "least_direct_gap_with_spin_orbit_eV": 1.61}, "structure": {"origin_choice": 2, "cell": {"a": 5.021, "c": 10.628}, "sites": [["Ca", "4a", 0, 0.75, 0.125], ["Th", "4b", 0, 0.25, 0.375], ["N", "8e", 0, 0.25, 0.1444]], "relaxed_in": "r²SCAN", "starting_structure": "a calculated one from the Open Quantum Materials Database"}, "ground_state": {"method": "r²SCAN", "program": "dft", "energy_above_hull_meV_per_atom": 0, "band_gap_eV": 1.28, "band_gap_with_spin_orbit_eV": 0.94, "magnetic_order": "none"}, "run_times": {"this_property": ["HSE06 single point with band energies, 2 runs (8 atoms): 9 s (147 k-points, bands at 4 k-points) and 9 s (32 k-points, bands at 2 k-points) on 16 vCPUs.", "HSE06+SOC single point with band energies (8 atoms, 32 k-points, bands at 2 k-points): 44 s on 16 vCPUs (Intel Xeon).", "Together these used 17 vCPU-minutes."]}}